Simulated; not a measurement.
{"formula": "Gd2UN4", "space_group": "Pbam", "property": "Bader charges", "method": {"name": "r²SCAN, with Bader's analysis of the density", "program": "our DFT code", "known_error": "In our tests on over 100 crystals, our DFT code's and VASP's mean charges of an element differed by 0.01 e in the median, and by about 0.3 e at most, in perchlorates, where our DFT code's match a calculation with all the electrons."}, "notes": ["A Bader charge is not an oxidation state: in a salt it's usually smaller, and in an alloy it also counts how the atoms share the space.", "Our own script averages the atoms' charges, and gives any maximum of the density on a bond between two like atoms of a non-metal or metalloid to those atoms.", "The values leave out spin–orbit coupling.", "The remaining notes are on the crystal's structure and ground state.", "In our tests against measurement, r²SCAN bound U₂N₃ too strongly, by 0.12 to 0.15 eV per atom, though it had UN's formation energy right.", "The gap in r²SCAN is typically 20 to 30% too narrow, by our tests.", "With spin–orbit coupling a gap in r²SCAN is usually too narrow, so it needn't be nearer the real one than the gap without.", "r²SCAN can choose the wrong magnetic order, or give one to a crystal that really has none."], "structure": {"cell": {"a": 5.856, "b": 9.808, "c": 3.552}, "sites": [["Gd", "4g", 0.0638, 0.3228, 0], ["U", "2b", 0, 0, 0.5], ["N", "4g", 0.2297, 0.0439, 0], ["N", "4h", 0.1431, 0.808, 0.5]], "relaxed_in": "r²SCAN", "starting_structure": "a guess, made by putting other elements into another crystal's structure, and relaxing or resizing it with learned potentials"}, "values": {"mean_charges_e": {"Gd": 1.91, "U": 2.52, "N": -1.58}, "mean_basin_volumes_Å3": {"Gd": 15.2, "U": 15.0, "N": 14.1}}, "ground_state": {"method": "r²SCAN", "program": "our DFT code", "energy_above_hull_meV_per_atom": 0, "magnetic_order": "antiferromagnetic"}, "run_times": {"this_property": ["Our DFT code, r²SCAN single point with Bader charges (14 atoms, 180 k-points, spin-polarised): 80 s on 16 vCPUs (Intel Xeon)."]}}